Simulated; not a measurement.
{"formula": "Tl2CeF6", "space_group": "Immm", "property": "electric field gradients and quadrupole couplings", "method": {"name": "r²SCAN", "program": "dft", "known_error": "In our tests on 74 crystals, 83 quadrupole couplings of various elements lay typically 10% from the measured ones, and within 25% four times in five, though small ones can be far off."}, "notes": ["The gradients are for atoms at rest. Vzz is the tensor's principal value of largest size. A site's number counts its element's sites in the structure's order.", "Spin–orbit coupling is left out, which can move the gradients at and beside Tl and Ce. In our tests it moved some heavy elements' by next to nothing, and Bi's in Bi₂Se₃ by over half.", "We haven't compared a gradient at Tl with measurement, so the known error doesn't cover it.", "The remaining notes are on the crystal's structure and ground state.", "Without spin–orbit coupling, the gap in r²SCAN of a halide of Tl or Pb is typically about 10% too narrow."], "caution": "Some of these results are doubtful; see the notes after them.", "values": {"sites": {"Tl": {"Vzz_1e21_V_per_m2": -3.7, "asymmetry": 0.48}, "Ce": {"Vzz_1e21_V_per_m2": 11.3, "asymmetry": 0.98}, "F1": {"Vzz_1e21_V_per_m2": 3.46, "asymmetry": 0.82}, "F2": {"Vzz_1e21_V_per_m2": 3.53, "asymmetry": 0.17}}}, "structure": {"cell": {"a": 4.076, "b": 6.4, "c": 12.815}, "sites": [["Tl", "4i", 0, 0, 0.3324], ["Ce", "2a", 0, 0, 0], ["F", "4h", 0, 0.307, 0.5], ["F", "8l", 0, 0.2113, 0.1359]], "relaxed_in": "r²SCAN", "starting_structure": "a calculated one, made by putting other elements into a structure from the Materials Project or the Crystallography Open Database and relaxing it with the learned potential PET-OMat"}, "ground_state": {"method": "r²SCAN", "program": "dft", "energy_above_hull_meV_per_atom": 0, "magnetic_order": "none"}, "notes_on_the_results": {"notes": ["Where the asymmetry is near 1, Vzz's sign and axis say little."]}, "run_times": {"this_property": ["r²SCAN single point with electric field gradients (9 atoms, 243 k-points): 34 s on 4 vCPUs (Intel Xeon)."]}}